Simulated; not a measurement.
{"formula": "La8Ni2Ir", "space_group": "C2/m", "property": "magnetic moments under pressure", "method": {"name": "r²SCAN, from cells of slightly less and more volume with the shape and atoms relaxed, at 0 K", "program": "dft", "known_error": "In our tests of r²SCAN on three strongly magnetic metals, the net moment's fall with pressure was within 12% of the measured one in two of them, but three times too small in YFe₂, and in 29 crystals whose d ln m/d ln V was 1 or more, another meta-GGA found no magnetic order in half, and typically differed by a factor of two in the rest."}, "notes": ["The values leave out spin–orbit coupling."], "caution": "The crystal's structure or ground state is in some doubt; see the notes after the results.", "values": {"log_moment_slope_with_log_volume": 1.75, "hydrostatic_bulk_modulus_GPa": 24.9}, "structure": {"cell": {"a": 19.314, "b": 3.963, "c": 9.216, "beta": 93.89}, "sites": [["La", "4i", 0.1009, 0, 0.547], ["La", "4i", 0.1535, 0, 0.962], ["La", "4i", 0.273, 0, 0.6701], ["La", "4i", 0.4866, 0, 0.7885], ["Ni", "4i", 0.3313, 0, 0.2695], ["Ir", "2a", 0, 0, 0]], "relaxed_in": "r²SCAN", "starting_structure": "a calculated one from the Alexandria database"}, "ground_state": {"method": "r²SCAN", "program": "dft", "energy_above_hull_meV_per_atom": 42, "magnetic_order": "ferromagnetic", "kind_of_order_is_decided_in_this_method": false}, "notes_on_the_results": {"notes": ["With 2% less and more volume (steps of 0.02 in ln V), and the shape and atoms relaxed, in the same magnetic order, the pressure changes by +0.49 and −0.51 GPa, which is a bulk modulus of 24.9 GPa. Each 1% of volume changes a by 0.46%, b by 0.14% and c by 0.39%, and the angles too.", "The integral of the spin density's size, which is 0.26 μB per atom, changes by −3.99% when squeezed and by +2.99% when stretched, so d ln m/d ln V is 1.75. The net moment changes by +0.199 and −0.102 μB per formula unit.", "The remaining notes are on the crystal's structure and ground state.", "The magnetic order is undecided, since the lowest states are too close to rank with confidence. DFT often gives a metal weak moments that the real one lacks, so this one's may not be real."]}, "run_times": {"this_property": ["r²SCAN relaxation in a fixed cell, 9 runs (11 atoms, 270 k-points, spin-polarised): from 3.8 min (3 steps) to 8.7 min (5 steps) on 16 vCPUs (Intel Xeon), summing to 55 min."]}}